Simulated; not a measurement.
{"formula": "HfZr2Se6", "space_group": "P-31m", "property": "effective masses", "method": {"name": "r²SCAN+rVV10 without spin–orbit coupling or phonons, as the bare bands' conductivity masses, averaged over each edge's carriers at 300 K", "program": "The DFT code and BoltzTraP2 26.3.1", "known_error": "In our tests against HSE06 with spin–orbit coupling, r²SCAN's mean masses were 8% off for the electrons of 12 semiconductors and 13% off for the holes of nine, which were mostly too light."}, "notes": ["A carrier's mass is the harmonic mean over directions.", "The distance to the next band is the least at one k-point, among the states within 0.1 eV of the edge.", "Coordinates of k are in the reciprocal axes of the conventional cell.", "The remaining notes are on the crystal's structure and ground state.", "With spin–orbit coupling a gap in r²SCAN+rVV10 is usually too narrow, so it needn't be nearer the real one than the gap without."], "caution": "The crystal's structure or ground state is in some doubt; see the notes after the results.", "structure": {"cell": {"a": 6.54, "c": 6.192}, "sites": [["Hf", "1a", 0, 0, 0], ["Zr", "2c", "1/3", "2/3", 0], ["Se", "6k", 0.3306, 0, 0.2528]], "relaxed_in": "r²SCAN+rVV10", "starting_structure": "a calculated one from the Alexandria database"}, "values": {"electron_mass_mₑ": 0.56, "electron_masses_by_direction_mₑ": {"in the ab plane": 0.42, "along c": 1.5}, "electron_density_of_states_mass_mₑ": 1.7, "effective_density_of_conduction_states_at_300_K_per_cm3": 5.8e+19, "conduction_bottom_at": "L", "distance_to_the_next_conduction_band_eV": 0.33, "hole_mass_mₑ": 0.54, "hole_masses_by_direction_mₑ": {"in the ab plane": 1.5, "along c": 0.24}, "hole_density_of_states_mass_mₑ": 2.0, "effective_density_of_valence_states_at_300_K_per_cm3": 7e+19, "valence_top_at": "near k = (0.08, 0, 0)", "distance_to_the_next_valence_band_eV": 0.0}, "ground_state": {"method": "r²SCAN+rVV10", "program": "dft", "energy_above_hull_meV_per_atom": 0, "magnetic_order": "none"}, "notes_on_the_results": {"notes": ["The remaining notes are on the crystal's structure and ground state.", "At its size, the gap in r²SCAN+rVV10 is typically 20 to 40% too narrow, by our tests, and can be under half the real one."]}, "run_times": {"this_property": ["r²SCAN+rVV10 single point with band energies, 2 runs (9 atoms, 5×5×5 k-mesh): 12 s (bands at 44 k-points) and 12 s (bands at 1 k-point) on 4 vCPUs (AMD EPYC).", "r²SCAN+rVV10 single point with band energies, 5 runs (9 atoms, 5×5×5 k-mesh): from 12 s (bands at 320 k-points) to 15 s (bands at 255 k-points) on 16 vCPUs (AMD EPYC), summing to 67 s.", "BoltzTraP2, band interpolation and Boltzmann transport (9 atoms, 6 bands, 783 irreducible k-points): 29 s on 4 vCPUs (AMD EPYC).", "Together these used 21 vCPU-minutes."]}}